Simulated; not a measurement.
{"formula": "Rb2KNbOF5", "space_group": "I4mm", "property": "refractive index and optical absorption", "method": {"name": "r²SCAN by independent particles, moved to HSE06's gap, without excitons, local fields, phonons or spin–orbit coupling", "program": "dft", "known_error": "We have no test on magnets, and in our tests on 54 other crystals with direct gaps over 1.2 eV, it missed the refractive index measured below the gap by 3% on average."}, "notes": ["In a magnet one shift for all transitions is crude, and those within an ion's own shell, which colour many such crystals, are missing.", "The onsets share the error of HSE06's gap. In our one test on a magnet of a 4d or 5d metal HSE06's gap was about 2 eV wider than the measured one, and in 44 magnetic insulators of 3d metals it missed by 0.7 eV on average.", "Coordinates of k are in the reciprocal axes of the conventional cell.", "The remaining notes are on the crystal's structure and ground state.", "r²SCAN can choose the wrong magnetic order, or give one to a crystal that really has none."], "caution": "The crystal's structure or ground state is in some doubt; see the notes after the results.", "values": {"refractive_index_at_long_wavelengths": 1.51, "electronic_permittivity": 2.28, "refractive_index_at_589_nm": 1.52, "refractive_index_at_589_nm_by_polarisation": {"across c": 1.49, "along c": 1.59}, "birefringence_at_long_wavelengths": 0.094, "birefringence_at_589_nm": 0.1, "abbe_number": 62, "onset_of_direct_absorption_at_1_per_μm_eV": 6.87, "onset_above_band_gap_eV": 3.99, "onset_of_direct_absorption_at_10_per_μm_eV": 7.6, "direct_absorption_at_589_nm_per_μm": 0, "efficiency_of_an_ideal_solar_cell_0.5_μm_thick_by_direct_absorption_percent": 0.4}, "structure": {"cell": {"a": 6.43, "c": 9.048}, "sites": [["Rb", "4b", 0, 0.5, 0], ["K", "2a", 0, 0, 0.2377], ["Nb", "2a", 0, 0, 0.7514], ["O", "2a", 0, 0, 0.9482], ["F", "2a", 0, 0, 0.516], ["F", "8c", 0.2251, 0.2251, 0.7203]], "relaxed_in": "r²SCAN", "starting_structure": "a calculated one from the Alexandria database"}, "ground_state": {"method": "r²SCAN", "program": "dft", "energy_above_hull_meV_per_atom": 27, "magnetic_order": "ferromagnetic", "kind_of_order_is_decided_in_this_method": false}, "notes_on_the_results": {"notes": ["Every transition is moved up by 1.26 eV, which makes the least direct gap 2.99 eV, as in HSE06. The band gap in HSE06 is 2.88 eV, and without phonons nothing is absorbed between the two.", "The transition across r²SCAN's least direct gap, at the zone-boundary point k = (0.5, 0.5, 0), is forbidden or nearly so: its Kane energy 2|p|²/m is under 0.01 eV. No transition at that point up to 3.0 eV higher has a mean Kane energy of 1 eV.", "Direct absorption that is under 1 per μm, but can still matter in a thick piece, begins at the least direct gap of 2.99 eV.", "Some polarisation reaches 1 per μm at 6.82 eV, and at 7.52 eV all of them do, a spread of 0.71 eV. By axis, it is first reached at 6.82 eV across c and 7.52 eV along c. In between, the strongest absorption falls back to 1.3 per μm, at 7.15 eV.", "Up to 10 eV, the mean ε₂, smoothed by 0.1 eV, has 5 peaks, of which the lowest in energy and the most prominent are 2.3 at 7.8 eV, 2.0 at 8.3 eV, 0.79 at 8.8 eV and 1.9 at 9.8 eV.", "Sunlight (AM1.5G) offers 2.6 mA/cm² above the band gap of 2.88 eV, of which a film 500 nm thick on a mirror, with no reflection at its front, absorbs 0.2 by direct transitions. With only the radiative loss of a perfect absorber with that gap, a film's efficiency would be 0.4%.", "The remaining notes are on the crystal's structure and ground state.", "The magnetic order is undecided, since the lowest states are too close to rank with confidence.", "The gap depends on the order: in r²SCAN and on the same k-points, another state, with opposed spins and no net moment, has a gap that is 0.06 eV wider.", "Without a U, the gap in r²SCAN of a compound with moments on an open d shell can be several times too narrow."]}, "run_times": {"this_property": ["HSE06 single point with band energies (10 atoms, 75 k-points, bands at 6 k-points, spin-polarised): 29 s on 16 vCPUs (Intel Xeon).", "r²SCAN single point with independent-particle optics (10 atoms, 192 k-points, 48-point k-mesh for the optics, 84 bands, k·p interpolation between the k-points, spin-polarised): 74 s on 4 vCPUs (Intel Xeon).", "r²SCAN single point with independent-particle optics (10 atoms, 192 k-points, 1 k-point for the optics, 22 empty bands, spin-polarised): 68 s on 4 vCPUs (Intel Xeon).", "Together these used 17 vCPU-minutes."]}}